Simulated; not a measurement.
{"formula": "Sr2ScWO6", "space_group": "P-1", "property": "magnetic ground state among collinear orders", "method": {"name": "r²SCAN+U (U = 3 eV on W)", "program": "dft", "known_error": "On oxides and halides with a U in our tests, it told rightly whether a magnet has a net moment or is an antiferromagnet in 158 of 184, missed measured ordered moments by 0.3 μB on average, and gave an order to 10 of 11 that really have none. Its competing phases and elements may have used any of our builds. Put on one zero, their energies agreed within 0.13 meV per atom in nine of ten, but about one magnetic run in fifty ended in another state."}, "notes": ["The moments are spins alone, and a site's is that within a sphere whose radius is about 0.4 of its atom's shortest bond. That holds only a third to three quarters of a 4d or 5d ion's spin.", "The values with spin–orbit coupling rest on a further run, with no atom moved and the spins started along c. All the others leave it out.", "The crystal's structure is within 0.1 Å of space group C2/m.", "The gap in r²SCAN+U may be too narrow, but a U on Mo or W can also open a gap in a crystal that is really a metal.", "The magnetic orders were compared without spin–orbit coupling, which is strong on W, and can change which is lowest.", "A U can give moments to a compound with one d electron that really has none, as it does the metal SrVO₃, and VO₂, whose ions really pair.", "With a U, an order of the d orbitals can distort a crystal far more than it really does."], "caution": "Some of these results are doubtful; see the notes after them.", "structure": {"cell": {"a": 5.655, "b": 5.661, "c": 5.661, "alpha": 119.35, "beta": 91.4, "gamma": 118.99}, "sites": [["Sr", "2i", 0.2424, 0.492, 0.7506], ["Sc", "1a", 0, 0, 0], ["W", "1f", 0.5, 0, 0.5], ["O", "2i", 0.2179, 0.9992, 0.7091], ["O", "2i", 0.2213, 0.5088, 0.22], ["O", "2i", 0.3267, 0.0613, 0.2598]], "relaxed_in": "r²SCAN+U (U = 3 eV on W)", "starting_structure": "a calculated one from the Open Quantum Materials Database"}, "values": {"magnetic_order": "antiferromagnetic", "kind_of_order_is_decided_in_this_method": true, "net_moment_μB_per_formula_unit": 0.0, "site_moments_μB": {"W": [0.41, -0.41]}, "with_spin_orbit": {"sizes_of_spin_moments_μB": {"W": 0.39}}, "without_it_on_the_same_k_points": {"sizes_of_spin_moments_μB": {"W": 0.41}}, "list_of_orders": [{"order": "the ground state's order (spins opposed in half of the W–W pairs at 5.66 Å, all at 5.72 Å and all at 5.74 Å)", "energy_meV_per_magnetic_atom": -24}, {"order": "spins opposed in half of the W–W pairs at 5.66 Å, all at 5.72 Å and none at 5.74 Å", "energy_meV_per_magnetic_atom": -14.4}, {"order": "spins opposed in half of the W–W pairs at 5.66 Å, none at 5.72 Å and all at 5.74 Å", "energy_meV_per_magnetic_atom": -10.1}, {"order": "parallel spins", "energy_meV_per_magnetic_atom": 0}, {"order": "spins opposed in all of the W–W pairs at 5.66 Å, none at 5.72 Å and none at 5.74 Å", "energy_meV_per_magnetic_atom": 1.4}]}, "ground_state": {"method": "r²SCAN+U", "program": "dft", "energy_above_hull_meV_per_atom": 0}, "notes_on_the_results": {"notes": ["By their coarse meshes of k-points, the list's energies can be several meV off.", "The crystal's relaxation began in space group Fm-3m with 10 atoms in the primitive cell, and didn't keep that symmetry.", "The lowest calculated mixture of competing phases rests on the fitted energy of W, with which that metal's compounds are usually off by 0.1 eV for each of its atoms, and seldom by over 0.3. Alloys and other metal-rich compounds of W are left out in r²SCAN+U, and one of them might lower the mixture.", "Spins are opposed in half of the W–W pairs at 5.66 Å and in all at 5.72 Å. The spins form alternating (1 0 −1) layers, 4.0 Å apart. In the usual cubic axes of the undistorted crystal, they are (100) layers.", "This is the lowest state found from seven collinear starts. The list's distances and energies, per W, are from rougher runs with fewer k-points, on the structure relaxed from parallel spins. With the two compared states relaxed and with the full k-points, this state lies 25 meV per W below parallel spins. The list leaves out the state without moments, which lies at +494.", "The electrons with a U may settle in several states, and this is the lowest that a search found in this cell. The orbitals with a U have less symmetry than the starting structure, and the atoms were free to follow. A run that starts from free atoms' orbitals, with high parallel spins, ends instead in a metal. That lies 14 meV per atom above the lowest state that a search of the orbitals finds, with both on a starting guess that a learned potential had relaxed and DFT hadn't."]}}